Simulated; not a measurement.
{"formula": "BiCu3O2(SeO3)2Cl", "space_group": "Pmmn", "property": "magnetic order and moments", "units": {"net spin moment": "μB per formula unit", "spin moment of Cu": "μB"}, "notes": ["An atom's calculated moment is the spin within a sphere whose radius is about 0.4 of its shortest bond. That isn't what is measured: in an ionic crystal it leaves out part of the ion's spin, a tenth in one test. So no difference from a measured moment is worked out.", "The measured volume is a single paper's, mostly at room temperature, and other papers' can differ from it by 1 or 2%.", "A ground state's magnetic order is among collinear orders.", "A ground state's net spin moment is of the spins alone.", "A ground state's spin moment of Cu is of the spin within an atomic sphere.", "A hybrid's magnetic order is among a few collinear orders from r²SCAN's search.", "The starting structure is a measured one from the Crystallography Open Database, with 30 atoms in the primitive cell.", "The ground states with a U are in r²SCAN+U+rVV10 (U = 3 eV on Cu).", "Each ground state has the lowest of a few collinear magnetic orders, which needn't be the real crystal's.", "A method without structure_from relaxed the crystal itself. Its time sums all of its runs on this crystal, with any search of magnetic orders. A method with structure_from starts from that ground state, whose runs its time leaves out, and so does one with relaxed_again_from, which then relaxes the crystal by its own method. Runs on elements and free atoms, which many crystals share, are mostly left out too. Machines differ, so like runs' times can differ severalfold. K-points are counted before symmetry."], "caution": "Some of these results are doubtful; see the notes after them.", "calculated": {"the local density approximation": [{"method": "LDA", "program": "dft", "qualified_as": {"net spin moment": "in its own antiferromagnetic order"}, "caution": "Some of these results are doubtful; see the notes after them.", "values": {"magnetic order": "antiferromagnetic", "net spin moment": 0.0, "spin moment of Cu": 0.51}, "volume_above_measured_percent": -4.7, "vCPU_hours": 7.3, "longest_run": "LDA relaxation (60 atoms, 24 k-points, spin-polarised, 10 steps): 4.8 min on 16 vCPUs (Intel Xeon)"}], "GGAs": [{"method": "BLYP", "program": "dft", "qualified_as": {"net spin moment": "in its own antiferromagnetic order"}, "caution": "Some of these results are doubtful; see the notes after them.", "values": {"magnetic order": "antiferromagnetic", "net spin moment": 0.0, "spin moment of Cu": 0.57}, "volume_above_measured_percent": 10.6, "vCPU_hours": 4.4, "longest_run": "BLYP relaxation (30 atoms, 80 k-points, spin-polarised, 9 steps): 4.2 min on 16 vCPUs (Intel Xeon)"}, {"method": "PBE", "program": "dft", "qualified_as": {"net spin moment": "in its own antiferromagnetic order"}, "caution": "Some of these results are doubtful; see the notes after them.", "values": {"magnetic order": "antiferromagnetic", "net spin moment": 0.0, "spin moment of Cu": 0.57}, "volume_above_measured_percent": 5.9, "vCPU_hours": 3.6, "longest_run": "PBE relaxation (30 atoms, 90 k-points, spin-polarised, 8 steps): 2.4 min on 16 vCPUs (Intel Xeon)"}, {"method": "PBEsol", "program": "dft", "qualified_as": {"net spin moment": "in its own antiferromagnetic order"}, "caution": "Some of these results are doubtful; see the notes after them.", "values": {"magnetic order": "antiferromagnetic", "net spin moment": 0.0, "spin moment of Cu": 0.55}, "volume_above_measured_percent": -0.2, "vCPU_hours": 5.3, "longest_run": "PBEsol single point with band energies (60 atoms, 48 k-points, bands at 63 k-points, spin-polarised): 3.4 min on 16 vCPUs (Intel Xeon)"}, {"method": "revPBE", "program": "dft", "qualified_as": {"net spin moment": "in its own antiferromagnetic order"}, "caution": "Some of these results are doubtful; see the notes after them.", "values": {"magnetic order": "antiferromagnetic", "net spin moment": 0.0, "spin moment of Cu": 0.58}, "volume_above_measured_percent": 12.4, "vCPU_hours": 5.7, "longest_run": "revPBE relaxation (30 atoms, 54 k-points, spin-polarised, 8 steps): 3.1 min on 16 vCPUs (Intel Xeon)"}, {"method": "RPBE", "program": "dft", "qualified_as": {"net spin moment": "in its own antiferromagnetic order"}, "values": {"magnetic order": "antiferromagnetic", "net spin moment": 0.0, "spin moment of Cu": 0.58}, "volume_above_measured_percent": 15.0, "vCPU_hours": 7.3, "longest_run": "RPBE relaxation (30 atoms, 54 k-points, spin-polarised, 8 steps): 3.5 min on 16 vCPUs (Intel Xeon)"}], "GGAs with dispersion forces": [{"method": "PBE+D3", "program": "dft", "qualified_as": {"net spin moment": "in its own antiferromagnetic order"}, "caution": "Some of these results are doubtful; see the notes after them.", "values": {"magnetic order": "antiferromagnetic", "net spin moment": 0.0, "spin moment of Cu": 0.57}, "volume_above_measured_percent": 1.2, "vCPU_hours": 5.0, "longest_run": "PBE+D3 single point with band energies (60 atoms, 48 k-points, bands at 64 k-points, spin-polarised): 3.8 min on 16 vCPUs (AMD EPYC)"}, {"method": "revPBE+D3", "program": "dft", "qualified_as": {"net spin moment": "in its own antiferromagnetic order"}, "caution": "Some of these results are doubtful; see the notes after them.", "values": {"magnetic order": "antiferromagnetic", "net spin moment": 0.0, "spin moment of Cu": 0.58}, "volume_above_measured_percent": 1.0, "vCPU_hours": 6.1, "longest_run": "revPBE+D3 single point with band energies (60 atoms, 48 k-points, bands at 28 k-points, spin-polarised): 4.1 min on 16 vCPUs (Intel Xeon)"}], "meta-GGAs": [{"method": "r²SCAN", "program": "dft", "qualified_as": {"magnetic order": "undecided"}, "values": {"magnetic order": "ferromagnetic", "net spin moment": 3.0, "spin moment of Cu": 0.68}, "volume_above_measured_percent": 0.6, "vCPU_hours": 2.7, "longest_run": "r²SCAN single point (30 atoms, 24 k-points, spin-polarised): 66 s on 4 vCPUs (Intel Xeon)"}, {"method": "r²SCAN+D3", "program": "dft", "qualified_as": {"magnetic order": "undecided"}, "values": {"magnetic order": "ferromagnetic", "net spin moment": 3.0, "spin moment of Cu": 0.68}, "volume_above_measured_percent": -1.1, "vCPU_hours": 3.8, "longest_run": "r²SCAN+D3 relaxation (60 atoms, 48 k-points, spin-polarised, 2 steps): 5.2 min on 16 vCPUs (Intel Xeon)"}, {"method": "r²SCAN+D4", "program": "dft", "qualified_as": {"magnetic order": "undecided"}, "values": {"magnetic order": "ferromagnetic", "net spin moment": 3.0, "spin moment of Cu": 0.68}, "volume_above_measured_percent": -0.9, "vCPU_hours": 2.8, "longest_run": "r²SCAN+D4 relaxation (30 atoms, 96 k-points, spin-polarised, 5 steps): 3.0 min on 16 vCPUs (Intel Xeon)"}, {"method": "r²SCAN+rVV10", "program": "dft", "qualified_as": {"magnetic order": "undecided"}, "values": {"magnetic order": "ferromagnetic", "net spin moment": 3.0, "spin moment of Cu": 0.68}, "volume_above_measured_percent": -1.4, "vCPU_hours": 2.3, "longest_run": "r²SCAN+rVV10 relaxation (30 atoms, 96 k-points, spin-polarised, 5 steps): 65 s on 16 vCPUs (Intel Xeon)"}], "functionals with a Hubbard U": [{"method": "r²SCAN+U+rVV10", "program": "dft", "qualified_as": {"magnetic order": "undecided"}, "values": {"magnetic order": "ferromagnetic", "net spin moment": 3.0, "spin moment of Cu": 0.71}, "volume_above_measured_percent": -1.0, "vCPU_hours": 3.9, "longest_run": "r²SCAN+U+rVV10 search for the lowest filling of the orbitals (30 atoms, 8 k-points, spin-polarised, light settings): 3.5 min on 4 vCPUs (Intel Xeon)"}], "hybrid functionals": [{"method": "B3LYP", "program": "dft", "qualified_as": {"magnetic order": "undecided"}, "values": {"magnetic order": "ferromagnetic", "net spin moment": 3.0, "spin moment of Cu": 0.72}, "volume_above_measured_percent": 6.1, "vCPU_hours": 13, "longest_run": "B3LYP single point (60 atoms, 4 k-points, spin-polarised): 8.1 min on 32 vCPUs (Intel Xeon)"}, {"method": "HSE06", "program": "dft", "qualified_as": {"magnetic order": "undecided"}, "values": {"magnetic order": "ferromagnetic", "net spin moment": 3.0, "spin moment of Cu": 0.75}, "volume_above_measured_percent": 2.6, "vCPU_hours": 13, "longest_run": "HSE06 single point (60 atoms, 4 k-points, spin-polarised): 7.7 min on 32 vCPUs (AMD EPYC)"}, {"method": "HSE06+D3", "program": "dft", "qualified_as": {"magnetic order": "undecided"}, "values": {"magnetic order": "ferromagnetic", "net spin moment": 3.0, "spin moment of Cu": 0.75}, "volume_above_measured_percent": -2.0, "vCPU_hours": 13, "longest_run": "HSE06+D3 single point (60 atoms, 4 k-points, spin-polarised): 8.2 min on 32 vCPUs (Intel Xeon)"}, {"method": "HSEsol", "program": "dft", "qualified_as": {"magnetic order": "undecided"}, "values": {"magnetic order": "ferromagnetic", "net spin moment": 3.0, "spin moment of Cu": 0.74}, "volume_above_measured_percent": -1.7, "vCPU_hours": 52, "longest_run": "HSEsol relaxation (60 atoms, 4 k-points, spin-polarised, 8 steps): 50 min on 32 vCPUs (Intel Xeon)"}, {"method": "PBE0", "program": "dft", "qualified_as": {"magnetic order": "undecided"}, "values": {"magnetic order": "ferromagnetic", "net spin moment": 3.0, "spin moment of Cu": 0.76}, "volume_above_measured_percent": 2.4, "vCPU_hours": 12, "longest_run": "PBE0 single point (60 atoms, 4 k-points, spin-polarised): 7.0 min on 32 vCPUs (AMD EPYC)"}, {"method": "r²SCAN0", "program": "dft", "qualified_as": {"magnetic order": "undecided"}, "values": {"magnetic order": "ferromagnetic", "net spin moment": 3.0, "spin moment of Cu": 0.79}, "volume_above_measured_percent": -0.3, "vCPU_hours": 18, "longest_run": "r²SCAN0 single point (60 atoms, 4 k-points, spin-polarised): 15 min on 32 vCPUs (Intel Xeon)"}, {"method": "r²SCANh", "program": "dft", "qualified_as": {"magnetic order": "undecided"}, "values": {"magnetic order": "ferromagnetic", "net spin moment": 3.0, "spin moment of Cu": 0.73}, "volume_above_measured_percent": 0.2, "vCPU_hours": 16, "longest_run": "r²SCANh single point (60 atoms, 4 k-points, spin-polarised): 12 min on 32 vCPUs (AMD EPYC)"}]}, "notes_on_the_results": {"notes_on_several_methods": [{"methods": ["LDA", "BLYP", "PBE", "PBEsol", "revPBE", "RPBE", "PBE+D3", "revPBE+D3"], "note": "Its relaxed structure has space group Pmn2_1."}, {"methods": ["LDA", "BLYP", "PBE", "revPBE"], "note": "The order that is lowest in the list has no final run to set against this one, so the pattern of the opposed spins is in doubt."}, {"methods": ["PBE", "PBEsol", "PBE+D3", "revPBE+D3"], "note": "By our own fit to the orders' energies, the couplings compete. So a non-collinear order, which this search leaves out, may be lower on the undistorted crystal, although this order's distortion can make up for that."}]}}